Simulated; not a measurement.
{"material": "amorphous Si₀.₉Ho₀.₁O₁.₉₅ on GaN", "family": "amorphous insulators on GaN and silicon carbide", "design": {"channel": "GaN", "host": "Si", "guest": "Ho", "share": 0.1, "nitrogen": 0}, "what": "one cell of amorphous Si₀.₉Ho₀.₁O₁.₉₅", "formula": "Ho4O76Si35", "method": "Quenched from the melt with the learned potential PET-MAD, which also gave the vibrations, and relaxed with its cell in r²SCAN (our DFT code). The gap with vibrations is from one snapshot, so its difference from the gap at rest is noisy. A gap is at Γ. It passes over one filled level for every 20 anions, and up to as many empty ones that are spread over fewer than ten atoms. The optical permittivity is from r²SCAN in VASP.", "check_against_measurements": {"summary": "Barriers for holes were compared with 18 photoemission values from three groups, mostly of simple oxides on GaN. A change of insulator within one group's values was 0.63 eV off, against 1.03 eV for predicting no change, but among the metal oxides alone it was hardly better than predicting no change. Barriers for electrons failed the same check (1.6 eV off, no better than no change), and oxynitrides, the interface's own dipole and the other properties are unchecked.", "properties": {"barrier for holes": {"bar": "missed, with an error in a change of 0.63 eV, where 0.5 was allowed and predicting no change gives 1.03", "least_change_taken_as_resolved": "0.65 eV"}}, "failed": {"barrier for electrons": "an error in a change of 1.63 eV, against a bar of 0.50 and 1.60 for predicting no change"}}, "known_limit": "Against 12 measured cases on GaN and SiC, ten of this method's conduction edges were within about 0.8 eV, as often high as low. MgO's was about 3 eV too low, and that of an oxide of Al and Ti 1.5 eV too high. So a change in the barrier for electrons between insulators was no better than predicting none. Where our DFT code holds a lanthanide's 4f shell in the core, it uses pslibrary's PAW files with an added f projector. That projector was set by agreement with VASP, so a repeat in VASP isn't wholly independent.", "caveats": ["The learned potential treated Ho as Y. DFT has Ho with its 4f shell in the core, so the edges leave out any 4f levels.", "By our own rule, a cell is partly crystallised if its cations' strongest Bragg peak is over half a perfect crystal's. Glassy ones have 0.15 to 0.4 of it, and some lie between.", "The hybrid's gaps of these glasses can miss those of real films by about 2 eV either way. Silica's is 9.9 eV against a measured 8.9 (Afanas'ev and Stesmans, 2000), and MgO's barriers on GaN are 2.3 eV for holes and 0.1 for electrons, against a measured 1.2 and 2.8 (Supardan and colleagues, 2019)."], "quench_ps": 13.8, "partly_crystallised": false, "density_g_cm3": 2.677, "optical_permittivity_zz": 2.205, "gap_ev": {"r2scan": 5.474, "hse06": 6.565, "dielectric_dependent_pbe0": 9.376, "dielectric_dependent_pbe0_with_vibrations": 9.076}, "cations": {"Ho": {"anions_around": 5.5, "median_bond_angstrom": 2.2}, "Si": {"anions_around": 4.0, "median_bond_angstrom": 1.622}}, "largest_force_left_ev_angstrom": 0.024, "structure_from_learned_potential": {"lattice_angstrom": [[12.092, 0.0, 0.0], [0.0, 12.092, 0.0], [0.0, 0.0, 12.092]], "sites_fractional": [["O", 0.6682, 0.3437, 0.7414], ["Si", 0.0452, 0.0978, 0.2792], ["Si", 0.9466, 0.1644, 0.6696], ["O", 0.1284, 0.3055, 0.0581], ["O", 0.9708, 0.7877, 0.7332], ["O", 0.7497, 0.0575, 0.5226], ["O", 0.3383, 0.0708, 0.5252], ["Si", 0.7595, 0.1389, 0.9449], ["O", 0.1669, 0.666, 0.2124], ["O", 0.267, 0.2899, 0.2297], ["O", 0.6261, 0.8808, 0.9768], ["O", 0.1918, 0.2277, 0.4823], ["O", 0.658, 0.4118, 0.1351], ["O", 0.3272, 0.6421, 0.4301], ["O", 0.4666, 0.8486, 0.37], ["Si", 0.6528, 0.3707, 0.4723], ["O", 0.9581, 0.6166, 0.8642], ["O", 0.312, 0.175, 0.0549], ["O", 0.801, 0.7783, 0.8855], ["O", 0.3859, 0.2764, 0.5648], ["Si", 0.9719, 0.1224, 0.8642], ["Si", 0.1175, 0.9004, 0.4232], ["Si", 0.434, 0.142, 0.1056], ["O", 0.6362, 0.2359, 0.459], ["Si", 0.7823, 0.3674, 0.679], ["O", 0.0204, 0.3623, 0.5128], ["Si", 0.3716, 0.757, 0.9946], ["Si", 0.9742, 0.8176, 0.6026], ["Si", 0.4305, 0.5588, 0.1372], ["O", 0.779, 0.7887, 0.109], ["O", 0.2431, 0.8781, 0.3831], ["O", 0.8507, 0.2532, 0.6692], ["O", 0.0005, 0.5997, 0.3495], ["O", 0.005, 0.1496, 0.5543], ["O", 0.5698, 0.3419, 0.9351], ["Ho", 0.9401, 0.9507, 0.0619], ["O", 0.6475, 0.6644, 0.9881], ["O", 0.026, 0.52, 0.6801], ["O", 0.0865, 0.8774, 0.5545], ["Si", 0.6162, 0.0413, 0.7481], ["O", 0.7061, 0.2187, 0.0381], ["Si", 0.9303, 0.7513, 0.8566], ["O", 0.4022, 0.6937, 0.121], ["O", 0.2134, 0.3056, 0.8695], ["Ho", 0.1061, 0.6519, 0.0185], ["O", 0.4149, 0.0762, 0.2174], ["O", 0.9988, 0.8012, 0.9589], ["O", 0.8454, 0.7508, 0.3223], ["Si", 0.628, 0.1124, 0.5083], ["Si", 0.2899, 0.184, 0.5658], ["Si", 0.6102, 0.3093, 0.0592], ["Ho", 0.3143, 0.7389, 0.2945], ["O", 0.46, 0.3742, 0.7423], ["O", 0.6674, 0.431, 0.3534], ["O", 0.317, 0.4307, 0.3871], ["Si", 0.9647, 0.4984, 0.7977], ["O", 0.5698, 0.0248, 0.4163], ["Si", 0.5701, 0.396, 0.8146], ["Si", 0.713, 0.7811, 0.9877], ["O", 0.9475, 0.7125, 0.5225], ["O", 0.1665, 0.3652, 0.6676], ["O", 0.6812, 0.1211, 0.8346], ["O", 0.4135, 0.8838, 0.9971], ["O", 0.0397, 0.8166, 0.3542], ["O", 0.3596, 0.4943, 0.5923], ["Si", 0.4383, 0.3889, 0.6107], ["Si", 0.747, 0.9334, 0.5769], ["O", 0.0163, 0.214, 0.345], ["O", 0.9983, 0.5657, 0.1313], ["O", 0.8731, 0.8999, 0.5788], ["O", 0.4842, 0.5219, 0.022], ["O", 0.5173, 0.9841, 0.8194], ["Si", 0.7457, 0.743, 0.2357], ["O", 0.244, 0.7537, 0.9809], ["Si", 0.2607, 0.4166, 0.2668], ["O", 0.9508, 0.0312, 0.2178], ["Si", 0.0922, 0.4463, 0.5909], ["O", 0.8737, 0.2031, 0.9053], ["O", 0.8444, 0.456, 0.7573], ["Si", 0.1736, 0.264, 0.7525], ["O", 0.4491, 0.6943, 0.903], ["O", 0.3226, 0.4936, 0.1748], ["O", 0.1339, 0.4551, 0.272], ["O", 0.0383, 0.0548, 0.9509], ["O", 0.5063, 0.2558, 0.1239], ["Si", 0.5426, 0.6034, 0.9315], ["O", 0.5083, 0.0713, 0.0168], ["O", 0.6681, 0.8547, 0.499], ["Si", 0.6427, 0.4974, 0.2386], ["O", 0.5471, 0.4164, 0.5381], ["Si", 0.0723, 0.5705, 0.2394], ["O", 0.8005, 0.0227, 0.9923], ["O", 0.6947, 0.9421, 0.6999], ["O", 0.193, 0.505, 0.9708], ["O", 0.0443, 0.2093, 0.7691], ["O", 0.0972, 0.0258, 0.3821], ["Si", 0.5929, 0.8847, 0.3905], ["Si", 0.2096, 0.2227, 0.1277], ["Si", 0.1405, 0.3878, 0.9507], ["Si", 0.0595, 0.2407, 0.4682], ["O", 0.5748, 0.1066, 0.6342], ["Ho", 0.3757, 0.009, 0.3709], ["O", 0.7583, 0.4007, 0.5509], ["O", 0.712, 0.6129, 0.2285], ["O", 0.1646, 0.5266, 0.5157], ["O", 0.0233, 0.4103, 0.88], ["O", 0.9235, 0.06, 0.7502], ["O", 0.5158, 0.5436, 0.2389], ["Si", 0.2943, 0.5265, 0.4803], ["Si", 0.5167, 0.9553, 0.9518], ["O", 0.5835, 0.5295, 0.8293], ["O", 0.1414, 0.1236, 0.1873], ["Si", 0.9563, 0.7173, 0.3882], ["O", 0.6567, 0.8338, 0.2825], ["O", 0.2436, 0.1693, 0.693]]}, "structure_after_r2scan": {"lattice_angstrom": [[12.527, -0.119, -0.014], [-0.119, 12.114, 0.037], [-0.014, 0.037, 11.688]], "sites_fractional": [["O", 0.6694, 0.34, 0.7506], ["Si", 0.0589, 0.0975, 0.2683], ["Si", 0.94, 0.172, 0.6609], ["O", 0.1397, 0.3115, 0.0629], ["O", 0.9688, 0.7922, 0.7353], ["O", 0.7493, 0.0557, 0.5171], ["O", 0.3288, 0.0714, 0.5238], ["Si", 0.7598, 0.139, 0.953], ["O", 0.1684, 0.6669, 0.212], ["O", 0.2723, 0.2945, 0.2347], ["O", 0.6286, 0.8821, 0.973], ["O", 0.1878, 0.2287, 0.4759], ["O", 0.6571, 0.4155, 0.135], ["O", 0.3315, 0.6448, 0.4364], ["O", 0.469, 0.8434, 0.372], ["Si", 0.6487, 0.3699, 0.4762], ["O", 0.9578, 0.6155, 0.8633], ["O", 0.3249, 0.1858, 0.0541], ["O", 0.8034, 0.7773, 0.885], ["O", 0.374, 0.2765, 0.5659], ["Si", 0.9619, 0.1192, 0.8597], ["Si", 0.1181, 0.9005, 0.4189], ["Si", 0.4377, 0.142, 0.1101], ["O", 0.641, 0.2354, 0.4568], ["Si", 0.7786, 0.3691, 0.6859], ["O", 0.028, 0.3714, 0.4924], ["Si", 0.3774, 0.755, 0.9944], ["Si", 0.9696, 0.8215, 0.6003], ["Si", 0.4333, 0.5599, 0.1425], ["O", 0.7755, 0.7896, 0.107], ["O", 0.241, 0.8733, 0.3846], ["O", 0.8498, 0.2612, 0.6647], ["O", 0.0009, 0.6008, 0.3448], ["O", 0.9981, 0.1613, 0.5427], ["O", 0.5648, 0.3366, 0.9426], ["Ho", 0.9309, 0.9429, 0.0613], ["O", 0.643, 0.6668, 0.9812], ["O", 0.0156, 0.5134, 0.6746], ["O", 0.079, 0.8829, 0.553], ["Si", 0.6206, 0.0411, 0.7504], ["O", 0.7088, 0.2224, 0.0445], ["Si", 0.9287, 0.7481, 0.8598], ["O", 0.408, 0.694, 0.1249], ["O", 0.2056, 0.3062, 0.8672], ["Ho", 0.1135, 0.6565, 0.0133], ["O", 0.408, 0.0722, 0.2213], ["O", 0.9971, 0.7955, 0.9656], ["O", 0.848, 0.7512, 0.3183], ["Si", 0.6325, 0.1106, 0.5039], ["Si", 0.2806, 0.1837, 0.5624], ["Si", 0.6126, 0.3062, 0.067], ["Ho", 0.3111, 0.7367, 0.2945], ["O", 0.4633, 0.3609, 0.7457], ["O", 0.6662, 0.434, 0.3568], ["O", 0.3135, 0.4333, 0.3985], ["Si", 0.9617, 0.4956, 0.7998], ["O", 0.5705, 0.022, 0.4135], ["Si", 0.5693, 0.3898, 0.8179], ["Si", 0.7105, 0.7818, 0.983], ["O", 0.948, 0.7137, 0.5208], ["O", 0.1555, 0.3633, 0.6628], ["O", 0.6823, 0.1206, 0.8407], ["O", 0.4225, 0.8801, 0.9998], ["O", 0.0403, 0.8176, 0.3465], ["O", 0.3641, 0.4936, 0.6038], ["Si", 0.4348, 0.3838, 0.6128], ["Si", 0.747, 0.9329, 0.5775], ["O", 0.0271, 0.2152, 0.3275], ["O", 0.012, 0.5586, 0.1224], ["O", 0.8676, 0.8965, 0.5745], ["O", 0.4834, 0.5222, 0.0237], ["O", 0.5201, 0.9844, 0.8174], ["Si", 0.7448, 0.7441, 0.2375], ["O", 0.2537, 0.7534, 0.9833], ["Si", 0.2617, 0.4201, 0.2734], ["O", 0.9654, 0.0298, 0.2091], ["Si", 0.09, 0.4497, 0.5854], ["O", 0.8715, 0.1997, 0.9081], ["O", 0.8417, 0.4545, 0.7683], ["Si", 0.1624, 0.2618, 0.7495], ["O", 0.4487, 0.6914, 0.8985], ["O", 0.3248, 0.5015, 0.1827], ["O", 0.1396, 0.4578, 0.2775], ["O", 0.0236, 0.0437, 0.9435], ["O", 0.516, 0.2489, 0.139], ["Si", 0.5397, 0.6023, 0.9278], ["O", 0.5106, 0.0697, 0.0218], ["O", 0.664, 0.8541, 0.504], ["Si", 0.6407, 0.5, 0.2405], ["O", 0.5408, 0.4068, 0.5371], ["Si", 0.0774, 0.5685, 0.2379], ["O", 0.7954, 0.0236, 0.0051], ["O", 0.6993, 0.9445, 0.7053], ["O", 0.1929, 0.5106, 0.9617], ["O", 0.0358, 0.2091, 0.7669], ["O", 0.1055, 0.0262, 0.3766], ["Si", 0.5912, 0.882, 0.3918], ["Si", 0.2219, 0.2273, 0.1264], ["Si", 0.1407, 0.3921, 0.9497], ["Si", 0.0622, 0.2471, 0.4554], ["O", 0.5812, 0.1054, 0.633], ["Ho", 0.3786, 0.9983, 0.3774], ["O", 0.7485, 0.408, 0.5572], ["O", 0.7086, 0.6154, 0.2299], ["O", 0.171, 0.5365, 0.5275], ["O", 0.0234, 0.4104, 0.8833], ["O", 0.9125, 0.0646, 0.739], ["O", 0.5179, 0.5421, 0.2443], ["Si", 0.2966, 0.5307, 0.4922], ["Si", 0.521, 0.9549, 0.9538], ["O", 0.5788, 0.5245, 0.8261], ["O", 0.1554, 0.1224, 0.1778], ["Si", 0.9577, 0.7181, 0.3822], ["O", 0.6582, 0.832, 0.2843], ["O", 0.2288, 0.1672, 0.6905]]}, "run_times": ["r²SCAN and HSE06 on the channel's crystal in our DFT code (4 atoms): 11 s on 16 vCPUs (Intel Xeon).", "melt, quench and vibrations of the glass with PET-MAD, 6 runs (115 atoms): 1,109 to 2,383 s each on 4 vCPUs (AMD EPYC, Intel Xeon).", "r²SCAN relaxation of the glass in our DFT code, 6 runs (115 atoms): 134 to 605 s each on 16 vCPUs (AMD EPYC, Intel Xeon).", "levels of the glass in our DFT code, once with HSE06 and twice with dielectric-dependent PBE0, 6 runs (115 atoms): 195 to 886 s each on 16 vCPUs (AMD EPYC, Intel Xeon).", "melt and quench of the insulator on the channel with PET-MAD, 10 runs (295 atoms): 1,285 to 1,988 s each on 16 vCPUs (AMD EPYC, Intel Xeon).", "r²SCAN relaxation of the stack in our DFT code, 10 runs (385 atoms): 460 to 963 s each on 16 vCPUs (AMD EPYC, Intel Xeon)."]}